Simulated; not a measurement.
{"formula": "NiSe2", "space_group": "Pa-3", "property": "the elastic constants, and the bulk, shear and Young's moduli, in a hybrid", "method": {"name": "small strains in a hybrid, starting from the crystal as relaxed in PBE0", "program": "dft", "run_in": "PBE0", "as_run": ["The DFT code strained the relaxed crystal in PBE0. Its stresses aren't corrected for its coarse k-mesh, since r²SCAN may not hold this insulator's state."], "in_general": "The crystal is strained slightly along each independent direction, in the hybrid that relaxed it and its own magnetic order. Each cell's atoms are relaxed on a coarse k-mesh, and r²SCAN's change of stress on a fine one corrects for that, except in a magnetic or correlated insulator, or where a strain nearly closes r²SCAN's gap. The moduli are Hill's means at 0 K. The DFT code relaxes the crystal and each strained cell's atoms, and gives the stresses. Our own scripts combine them and fit the constants."}, "notes": ["The DFT code strained the relaxed crystal in PBE0. Its stresses aren't corrected for its coarse k-mesh, since r²SCAN may not hold this insulator's state."], "structure": {"cell": {"a": 6.087}, "sites": [["Ni", "4a", 0, 0, 0], ["Se", "8c", 0.3884, 0.3884, 0.3884]], "relaxed_in": "PBE0", "starting_structure": "a measured one from the Crystallography Open Database"}, "values": {"bulk_modulus_in_GPa": 74, "shear_modulus_in_GPa": 54, "Young's_modulus_in_GPa": 131}, "notes_on_the_results": {"notes": ["Elastic constants in GPa (atoms relaxed under strains of about 1%, averaged over magnetic domains): C₁₁ = 144, C₁₂ = 38.5, C₄₄ = 55.1.", "A polycrystal, by Hill's mean: bulk modulus 73.8 GPa, shear modulus 54.2 GPa, Young's modulus 131 GPa, Poisson's ratio 0.20."]}, "run_times": {"this_calculation": ["PBE0 relaxation in a fixed cell for the elastic constants, 7 runs (24 atoms, 18 k-points, spin-polarised): from 66 s (3 steps) to 2.0 min (4 steps) on 32 vCPUs (AMD EPYC), summing to 11 min."]}}